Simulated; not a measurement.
{"formula": "NiPd6Al2", "space_group": "Fmmm", "property": "magnetic moments under pressure", "method": {"name": "r²SCAN, from cells of slightly less and more volume with the shape and atoms relaxed, at 0 K", "program": "dft", "known_error": "In our tests of r²SCAN on three strongly magnetic metals, the net moment's fall with pressure was within 12% of the measured one in two of them, but three times too small in YFe₂, and in 29 crystals whose d ln m/d ln V was 1 or more, another meta-GGA found no magnetic order in half, and typically differed by a factor of two in the rest."}, "notes": ["The remaining notes are on the crystal's structure and ground state.", "r²SCAN can give a metal moments that are too large, or that the real one lacks, and can choose the wrong order."], "values": {"log_moment_slope_with_log_volume": 2.0, "hydrostatic_bulk_modulus_GPa": 171}, "structure": {"cell": {"a": 4.029, "b": 10.324, "c": 12.167}, "sites": [["Ni", "4a", 0, 0, 0], ["Pd", "8h", 0, 0.3426, 0], ["Pd", "16m", 0, 0.1509, 0.169], ["Al", "8i", 0, 0, 0.3416]], "relaxed_in": "r²SCAN", "starting_structure": "a calculated one from the Alexandria database"}, "ground_state": {"method": "r²SCAN", "program": "dft", "energy_above_hull_meV_per_atom": 10, "magnetic_order": "antiferromagnetic"}, "notes_on_the_results": {"notes": ["With 2% less and more volume (steps of 0.02 in ln V), and the shape and atoms relaxed, in the same magnetic order, the pressure changes by +3.61 and −3.24 GPa, which is a bulk modulus of 171 GPa. Each 1% of volume changes a by 0.36%, b by 0.29% and c by 0.36%.", "The integral of the spin density's size, which is 0.13 μB per atom, changes by −4.11% when squeezed and by +3.90% when stretched, so d ln m/d ln V is 2.00."]}, "run_times": {"this_property": ["r²SCAN relaxation in a fixed cell, 6 runs (18 atoms, 384 k-points, spin-polarised): from 37 s (3 steps) to 74 s (4 steps) on 16 vCPUs (AMD EPYC), summing to 4.9 min."]}}